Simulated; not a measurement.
{"step": "SiCl2SiCl3* → SiCl3* + SiCl2*", "face": "Mo₃Si(110)", "about": "Part of a network of reactions for the thermal atomic layer deposition of Mo3Si on itself. The slab was cut from the crystal at rev-vdW-DF2's lattice (a = 4.891 Å), and is 6.7 Å thick, with its lowest 44% of atoms held and Si outermost. In rev-vdW-DF2 it had the lowest surface energy of 15 endings of 5 low-index faces that aren't polar, each in its smallest cell, at chemical potentials midway between those of the film's equilibria with its two neighbouring solids. In rev-vdW-DF2's tests of this slab with Cl, CO and an adatom, a finer k-mesh than the energies' moved an energy of adsorption by up to 0.008 eV (0.5%), a wider cell (where the site was the same) by 0.005 eV (0.3%), and more held layers by 0.05 eV (3.1%), where the percentages are of those energies' mean size.", "method": "Plane-wave PAW DFT in our DFT code. rev-vdW-DF2 made the structures and vibrations, from starts that learned potentials proposed, and r²SCAN+rVV10, optB88-vdW and RPBE are single points on those structures. optB88-vdW is close kin to rev-vdW-DF2, so their agreement shows little, and RPBE has no dispersion, so it binds large fragments too weakly. A star marks what is adsorbed. Each fragment is alone in its cell on a clean face, where a film that grows is crowded and rough. Energies are electronic, with no zero-point energy unless they say so. The slab is Mo48Si24, with its lowest 32 atoms held, in a cell of 1.35 nm² by 25 Å, with a dipole correction. Its k-mesh is 2×2 shifted for structures and 3×3 shifted for energies, which are extrapolated from a Gaussian smearing of 0.2 eV. Each energy had a search for lower electronic states. rev-vdW-DF2's also tested for a magnet, and the other methods have spin only where it found one. Wavenumbers are with the slab held still, so by the reduced mass the stretch of a bond to one of its atoms is too low, by up to about half where that atom is much the lighter. Reactants and products are each at their lowest found, and apart, from runs that aren't among those timed here. Atoms count as bonded within 1.22 times the sum of their covalent radii plus 0.1 Å, and hollows of different stacking aren't told apart.", "search": "The learned potential PET-MAD began 18 scans and 40 guesses with the bonds half made, and refined the lowest, which it also tried at 24 other places. Another learned potential climbed from 32 copies of the lowest tops. DFT tried 4 of the lowest paths, and a lower one may exist. Moves between sites and conformers are taken to be faster than the step. One calculator jumped between all these structures, which is the likely cause of any warning on its trajectory's energy.", "known_errors": ["Against 15 barriers of small molecules on Ru, Rh, Ir and NiAl, derived from measurements (three are those of functionals that match molecular beams, one of them RPBE), the mean absolute error was 0.41 eV (46% of the mean size) in rev-vdW-DF2, 0.50 (55%) in r²SCAN+rVV10, 0.35 (39%) in optB88-vdW and 0.16 (18%) in RPBE. On average rev-vdW-DF2 put the 7 from the gas 0.56 eV (77%) too low, the 5 splittings on the surface 0.29 eV (31%) too low and the 3 recombinations 0.28 eV (22%) too high. In rev-vdW-DF2, 29 differences between them of over 0.2 eV (0.87 on average) were 58% off, and 86% had the right sign. So rev-vdW-DF2 missed our pass mark (0.2 eV and 25%, with differences under 50% off and 85% right in sign). RPBE met it. Trends between faces are barely tested. No measured case had a halogen, a precursor or a large ligand, or was on Mo or a silicide.", "A random 162 steps were searched again on PET-MAD alone, about three times as hard and from another seed. In rev-vdW-DF2 its top was over 0.1 eV lower (about 14% of a typical barrier) in 24, and that much higher in 11. Only 10 of the lower ones were converged saddles that lead to the products, and those were at most 0.5 eV lower.", "As a test of the program alone, VASP made r²SCAN+rVV10 single points on the same structures for 1099 steps of smaller fragments without spin. Its barriers differed from our DFT code's by a mean 0.004 eV (0.6% of their mean size), and by at most 0.03."], "outcome": "The top is a saddle that was converged on DFT's forces, with a negative curvature along its mode. DFT relaxations from its two sides gave the structures before and after it. Those could stop at 0.05 eV/Å, so either may be a shelf and no true minimum.", "top_above_the_reactants_eV": {"rev-vdW-DF2": 0.37, "r²SCAN+rVV10": 0.45, "optB88-vdW": 0.43, "RPBE": 0.5, "range": "0.13 eV, 30% of their mean size (0.08 eV without RPBE)"}, "reaction_energy_eV": {"rev-vdW-DF2": -0.58, "r²SCAN+rVV10": -0.56, "optB88-vdW": -0.53, "RPBE": -0.62, "range": "0.09 eV, 16% of their mean size (0.05 eV without RPBE)", "signs": "agree"}, "rates": {"about": "By transition-state theory, at kT/h over the highest in free energy of the top and the two sides, with no tunnelling, diffusion or count of equivalent paths. Where two fragments meet, a constant is per site, and is to be multiplied by both coverages. The adsorbate's atoms vibrate harmonically on a rigid slab, with imaginary modes and those under 50 cm⁻¹ raised to that, which understates the entropy of what is loosely bound.", "°C": [200, 300, 400], "forward": {"rev-vdW-DF2_zero_point_change_to_the_top_eV": -0.03, "rev-vdW-DF2_prefactor_over_the_top_at_300_°C_per_s": "4.1e+12", "log10_rate_constant_per_s": {"rev-vdW-DF2": [8.9, 9.6, 10.0], "r²SCAN+rVV10": [8.1, 8.9, 9.5], "optB88-vdW": [8.3, 9.1, 9.6], "RPBE": [7.5, 8.4, 9.1], "range": [1.4, 1.2, 0.9], "range_without_RPBE": [0.8, 0.7, 0.5]}}, "backward": {"rev-vdW-DF2_zero_point_change_to_the_top_eV": -0.01, "rev-vdW-DF2_prefactor_over_the_top_at_300_°C_per_s": "2.9e+12", "log10_rate_constant_per_s": {"rev-vdW-DF2": [2.4, 4.2, 5.4], "r²SCAN+rVV10": [1.8, 3.7, 5.0], "optB88-vdW": [2.4, 4.1, 5.4], "RPBE": [0.7, 2.7, 4.2], "range": [1.7, 1.5, 1.2], "range_without_RPBE": [0.6, 0.5, 0.4]}}}, "in_rev-vdW-DF2": {"apart": {"SiCl2SiCl3*": "Si to 1 Mo and 1 Si; Cl to 1 Mo (×2)", "SiCl3*": "Si to 1 Mo; Cl to 1 Mo", "SiCl2*": "Cl to 1 Mo; Si to 2 Mo and 1 Si"}, "along_the_path": {"before": {"eV_against_the_top_on_the_structures_mesh": -0.36, "parting_Si2–Si4_Å": 2.4, "bonded": "Si to 1 Mo and 1 Si; Cl to 1 Mo (×2)"}, "top": {"eV_against_the_top_on_the_structures_mesh": 0.0, "parting_Si2–Si4_Å": 2.85, "bonded": "Si to 2 Mo and 1 Si; Cl to 1 Mo (×2); Si to 1 Si"}, "after": {"eV_against_the_top_on_the_structures_mesh": -0.2, "parting_Si2–Si4_Å": 3.6, "bonded": "Si to 1 Mo and 1 Si; Cl to 1 Mo (×2); Si to 1 Si"}}, "at_the_top": {"bonds_to_the_slab_Å": {"Si2–Mo(s)": [2.47, 3.17], "Si2–Si(s)": [2.69], "Cl3–Mo(s)": [2.58], "Si4–Si(s)": [2.5], "Cl5–Mo(s)": [2.63]}, "own_bonds_Å": {"Cl1–Si2": 2.09, "Si2–Cl3": 2.23, "Si2–Si4": 2.85, "Si4–Cl5": 2.18, "Si4–Cl6": 2.11, "Si4–Cl7": 2.1}, "bader_charge_e": -0.65, "bader_charges_e": {"Cl1": -0.71, "Si2": 1.12, "Cl3": -0.67, "Si4": 1.73, "Cl5": -0.69, "Cl6": -0.73, "Cl7": -0.7}, "work_function_eV": {"clean": 4.7, "with_it": 5.17}, "d_band_centre_of_the_bonded_atoms_when_clean_eV": -0.28, "largest_move_of_a_slab_atom_Å": 0.13, "wavenumbers_cm-1": "127i 37 44 55 64 90 99 114 126 142 148 167 191 193 207 236 358 385 443 472 508", "structure_Å": "Cl1 0.00 0.00 3.40; Si2 0.47 1.23 1.78; Cl3 2.66 1.50 2.09; Si4 0.71 3.98 2.47; Cl5 -1.30 4.72 2.10; Cl6 1.93 5.69 2.68; Cl7 0.58 3.41 4.49; Mo(s) -0.49 1.33 -0.49; Mo(s) 2.66 1.56 -0.49; Si(s) 1.08 -0.69 -0.01; Si(s) 1.02 3.52 0.04; Mo(s) -1.36 4.39 -0.51"}}, "run_times": ["a search for a fragment's poses with the learned potential PET-MAD (79 atoms): 412 s on 16 vCPUs (AMD EPYC).", "a search for a step's saddles with the learned potential PET-MAD (79 atoms): 376 s on 16 vCPUs (AMD EPYC).", "rev-vdW-DF2 search for a saddle and its ends in our DFT code, with the learned potential PET-MAD choosing the steps, 2 runs (79 atoms): 402 to 993 s each on 16 vCPUs (AMD EPYC).", "rev-vdW-DF2 relaxation of a slab in our DFT code (72 atoms): 31 s on 16 vCPUs (AMD EPYC).", "rev-vdW-DF2 single point on a slab in our DFT code, with a search for lower electronic states, 3 runs (72 to 79 atoms): 15 to 303 s each on 16 vCPUs (AMD EPYC).", "r²SCAN+rVV10 single point on a slab in our DFT code, with a search for lower electronic states, 2 runs (72 to 79 atoms): 108 to 242 s each on 16 vCPUs (AMD EPYC).", "optB88-vdW single point on a slab in our DFT code, with a search for lower electronic states, 2 runs (72 to 79 atoms): 43 to 86 s each on 16 vCPUs (AMD EPYC, Intel Xeon).", "RPBE single point on a slab in our DFT code, with a search for lower electronic states, 2 runs (72 to 79 atoms): 35 to 50 s each on 16 vCPUs (AMD EPYC).", "searches for saddles and their ends with a learned potential, and not DFT (79 atoms): 22 s on one shared H100.", "rev-vdW-DF2 force constants of an adsorbate by finite differences in our DFT code, 2 runs (79 atoms): 334 to 410 s each on 16 vCPUs (AMD EPYC)."]}